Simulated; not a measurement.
{"formula": "Y5NiIn2", "space_group": "Pbam", "property": "relaxed structure and formation energy", "method": {"name": "r²SCAN", "program": "dft", "known_error": "On magnetic metals in our tests, it missed measured formation enthalpies by 0.08 eV per atom and volumes by 2% on average. Its competing phases and elements may have used any of our builds. Put on one zero, their energies agreed within 0.13 meV per atom in nine of ten, but about one magnetic run in fifty ended in another state."}, "notes": ["A learned potential took the relaxation's first steps, and DFT finished it. No distortion of lower symmetry was looked for, except any that an order of spins or orbitals brings, so the crystal may be unstable against one.", "The hull is built from a list of measured and predicted phases of these elements, in the same method. Most of those were relaxed by a learned potential and then loosely by DFT, which in a few left the potential's cell as it was.", "In our tests the cohesive energies of 22 transition metals missed by 0.4 eV per atom on average, and a compound carries its elements' errors in proportion.", "The states at the Fermi level are averaged over about 0.1 eV.", "A label such as Y1 counts that element's sites, in the structure's order.", "The formation energy is relative to hcp Y (ferromagnetic in r²SCAN, unlike the real metal; the moments lower that metal by about 40 meV per Y atom), ferromagnetic fcc Ni and tetragonal In.", "Our list of phases has no other structure of this formula, so none was compared."], "caution": "Some of these results are doubtful; see the notes after them.", "structure": {"cell": {"a": 7.191, "b": 12.411, "c": 4.805}, "sites": [["Y", "2a", 0, 0, 0], ["Y", "4g", 0.1177, 0.2937, 0], ["Y", "4h", 0.1811, 0.579, 0.5], ["Ni", "2c", 0, 0.5, 0], ["In", "4h", 0.1048, 0.8373, 0.5]], "relaxed_in": "r²SCAN", "before_relaxation": {"source": "a guess, made by putting other elements into a known structure and scaling its cell", "space_group": "Pbam", "cell": {"a": 7.088, "b": 12.416, "c": 4.888}, "sites": [["Y", "2a", 0, 0, 0], ["Y", "4g", 0.1139, 0.2957, 0], ["Y", "4h", 0.1717, 0.5785, 0.5], ["Ni", "2c", 0, 0.5, 0], ["In", "4h", 0.1063, 0.8408, 0.5]]}}, "values": {"formation_energy_eV_per_atom": -0.428, "energy_above_hull_meV_per_atom": 52, "cohesive_energy_eV_per_atom": 4.18, "band_gap_eV": 0.0, "states_at_fermi_level_per_eV_per_atom": 0.75, "unenhanced_sommerfeld_coefficient_mJ_per_K2_per_mol_of_atoms": 1.77, "density_g_per_cm3": 5.68, "volume_Å3_per_atom": 26.8, "magnetic_order": "ferrimagnetic", "kind_of_order_is_decided_in_this_method": false, "net_moment_μB_per_formula_unit": 0.22, "dimensions_of_bonding": 3, "is_polar": false, "nearest_neighbours_Å": {"Y–Ni": 2.7, "Y–In": 3.17}, "neighbours": {"Y1": "4 In at 3.23 Å, 8 Y (4 at 3.46, 2 at 3.74 and 2 at 3.76 Å) and 2 Ni at 3.60 Å", "Y2": "1 Ni at 2.70 Å, 4 In (2 at 3.17 and 2 at 3.31 Å) and 8 Y at 3.59 to 3.87 Å", "Y3": "2 Ni at 2.90 Å (112° apart), 3 In (1 at 3.22, 1 at 3.25 and 1 at 3.37 Å) and 5 Y (1 at 3.26, 2 at 3.46 and 2 at 3.59 Å)", "Ni": "8 Y (2 at 2.70, 4 at 2.90 and 2 at 3.60 Å)", "In": "9 Y at 3.17 to 3.37 Å"}, "lowest_mixture_of_other_formulas": [{"formula": "Y8NiIn3", "space_group": "P6_3mc", "share_of_atoms": 0.6, "formation_energy_eV_per_atom": -0.46, "structure_is_by_analogy": true}, {"formula": "Y3In2", "space_group": "I4/mcm", "share_of_atoms": 0.25, "formation_energy_eV_per_atom": -0.592, "structure_is_by_analogy": true}, {"formula": "YNi", "space_group": "Pnma", "share_of_atoms": 0.15, "formation_energy_eV_per_atom": -0.374, "structure_is_from": "the Materials Project"}], "energy_above_that_mixture_meV_per_atom": 52}, "notes_on_the_results": {"notes": ["The magnetic order is undecided, since the lowest states are too close to rank with confidence. DFT often gives a metal weak moments that the real one lacks, so this one's may not be real."]}, "run_times": {"relaxation_and_ground_state": ["The learned potential PET-OMat, first guess at the structure, which DFT may not use (16 atoms): 12 s on 4 vCPUs (AMD EPYC).", "r²SCAN single point, 2 runs (16 atoms): 22 s (80 k-points, light settings) and 51 s (24 k-points, spin-polarised) on 4 vCPUs (Intel Xeon).", "r²SCAN single point, 10 runs: from 16 s (16 atoms, 80 k-points, spin-polarised, light settings) to 2.8 min (32 atoms, 48 k-points, spin-polarised, light settings) on 16 vCPUs, summing to 8.7 min.", "r²SCAN relaxation, 2 runs (16 atoms, 96 k-points, spin-polarised, 5 steps): 58 to 78 s each on 16 vCPUs (Intel Xeon).", "r²SCAN single point with band energies (16 atoms, 210 k-points, bands at 127 k-points, spin-polarised): 2.3 min on 16 vCPUs (Intel Xeon).", "Together these used 3.6 vCPU-hours."]}}